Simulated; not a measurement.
{"property": "core-level binding energies and their shifts (XPS)", "surface": "bare 4H-SiC(11-20)", "species": "MeOH (methanol), adsorbed whole. Its O is bonded to 1 Si of the surface.", "structure_from": "r²SCAN+rVV10 in our DFT code relaxed it, after a search with a learned potential. It's the lowest structure found in which the adsorbate stays whole, but the search also met a lower product of a reaction. In that functional it lies at -1.78 eV from the clean slab and the free adsorbate.", "series": ["Core levels after adsorption of water and the alcohols, ROH, on bare 4H-SiC(11-20), changing the group R", "Core levels after adsorption of MeOH on the bare nonpolar faces of hexagonal semiconductors, changing the compound"], "slab": "The slab was cut from the bulk crystal, with 7 atomic layers and a bare, relaxed back. The lowest 3 are held. The best arrangements from annealing with the learned potential PET-MAD-S were at most 0.01 eV lower in DFT. Here its cell has 56 Si, 57 C, O and 4 H in all, on 1.07 nm², which makes 0.93 of the added species per nm².", "definition": "A binding energy is the energy that takes one electron out of that atom's core shell, with the other electrons relaxed and the nuclei held, as in the main line of an X-ray photoelectron spectrum (XPS). It counts from the clean face's vacuum level, with the substrate's own lines held where they are on the clean face, as spectra are aligned in practice. A measured spectrum counts from the sample's Fermi level, and so lies several eV lower, so it's the distances between the lines here, the substrate's included, that compare with one. A shift is this line less the other, so that a positive one is a higher binding energy. Its initial-state part is the change in the depth of the shell's Kohn–Sham level without a hole, and its final-state part is the rest, which is negative where the hole is better screened. Satellites, multiplets and vibrations are left out.", "method": "Plane-wave PAW DFT in VASP 6.6.1, in r²SCAN, HSE06 and PBEsol, all on that one structure, with a cutoff of 450 eV, real-space projectors, Gaussian smearing of 0.05 eV, a shifted 2×2 mesh, and the Coulomb kernel cut off across the vacuum. The PAW files are Si_GW, C, O and H. Each energy is the difference of two self-consistent total energies, with and without the hole (ΔSCF). The hole is spherical and has no spin, and the rest of the core is frozen. The runs have no spin. The electron leaves the slab. Our own classical correction turns the thin slab, with a hole in every cell, into a thick solid with one hole. It treats the hole as a charge in a layered dielectric (after Komsa and Pasquarello, Phys. Rev. Lett. 110, 095505, 2013), whose permittivity is the slab's own answer to a field in r²SCAN. With a hole the bands' fillings are held, with few or no empty bands, so VASP's warnings of too few bands and of their order are expected. The energy is minimised until a step gains under 3 meV, or for at most 16 steps (twice, if those still gain over 30), in PBEsol from the ground state's orbitals, and then in each other functional from the last one's. That aims at the state which grows out of the ground state, though where the hole pulls an empty level down, electrons can drift into it. HSE06 took one point of that mesh, plus r²SCAN's change from there to the whole mesh. Charges are Bader's, from critic2, and count the hole's own. They're only a rough guide to a shift, since a hole makes its atom's basin swell, and the border between two atoms of one element moves easily. So a species' gain of Bader electrons overstates what the hole draws from the slab, most of all where its atom is bonded to the surface. A bond here is a distance within about 0.4 Å of the sum of two covalent radii.", "scale": "The calculation gives only differences, so each functional is made to match one measured line of each element, which no shift depends on: O 1s at 539.9 eV in H2O gas (as given by Ozaki et al., 2016); C 1s at 290.84 eV in CH4 gas (as given by Wang and Chong, 2025); Si 2p3/2 at 107.1 eV in SiH4 gas (our estimate from the 107.3 eV that Ozaki et al., 2016 give for Si 2p, which we take for the doublet's centre).", "known_errors": "Our lab check was on bare and ended faces of Si, Ge, diamond and SiC, small organic molecules on Si and Ge, and bare III–V faces. r²SCAN missed 31 measured shifts between two lines of one element in one sample by 0.12 eV on average, or 25% of their mean size (HSE06 by 0.12 eV and PBEsol by 0.14 eV), and by 0.6 at most, and had the right sign in 24 of the 25 of 0.2 eV or more. It missed 6 distances between lines of unlike elements by 0.17 eV on average, or 0.06% (HSE06 by 0.16 eV and PBEsol by 0.24 eV), and by 0.3 at most. In a change of those from one species or surface to another it missed by 0.23 eV, or 25% of the changes' mean size. That met our own marks. On the molecules by which we chose the PAW files, r²SCAN's shifts differed on average from those of all-electron PySCF, whose whole core relaxes, by 0.03 eV for O (2%; 8 molecules; 0.05 eV in the final-state part alone), 0.05 eV for C (1%; 10 molecules; 0.03 eV in the final-state part alone) and 0.18 eV for Si (7%; 6 molecules; 0.11 eV in the final-state part alone). In tests on a few insulators and semiconductors, a line moved by 0.03 eV on average and 0.16 at most with the holes twice as far apart, at the same coverage (21 holes, in PBEsol); by 0.03 eV on average and 0.10 at most with a thicker slab (9 holes, in PBEsol); by 0.01 eV on average and 0.08 at most with a finer k-mesh (15 holes, in PBEsol); by 0.03 eV on average and 0.13 at most with a cutoff of 600 eV and exact projectors (9 holes, in r²SCAN). Between our thin slabs of one compound, the distance of the substrate's own lines from each other varies by up to about 0.4 eV (0.7 in SrTiO₃). No shift of a surface species from a free molecule was checked against measurements, and such a one also has the error of the face's vacuum level. The lines are for this coverage, and include the field of the species in the other cells. In three PBEsol tests outside metals, a quarter of the coverage moved a line by 0.14 to 0.37 eV, or 14 to 27% of the species' change to the vacuum level. A line also depends on its structure: bonds 0.02 Å shorter moved one molecule's Hf 4f by 0.22 eV.", "substrate": {"about": "Its own lines are of a hole on one atom near the clean slab's middle, which is only 5 Å under its outermost atoms, moved by their initial-state shifts to the mean of that element's atoms there.", "binding_energy_eV": {"Si 2p3/2": {"r²SCAN": 105.53, "HSE06": 105.56, "PBEsol": 105.57}, "C 1s": {"r²SCAN": 287.81, "HSE06": 287.9, "PBEsol": 288.1}}, "standard_deviation_of_those_atoms'_levels_in_r²SCAN_eV": {"Si": 0.1, "C": 0.08}, "electronic_permittivity_in_the_slab's_middle_in_r²SCAN": 7.3, "change_of_the_vacuum_level_from_the_clean_face's_in_r²SCAN_eV": -0.78}, "lines": [{"line": "O 1s", "atom": "O1", "which_is": "O in MeOH, bonded to H and C, and to Si of the surface", "atoms_like_it_with_itself": 1, "bond_lengths_ang": {"H": [1.03], "C": [1.45], "surface Si": [1.81]}, "height_over_the_clean_face's_outermost_heavy_atom_ang": 1.3, "binding_energy_eV": {"r²SCAN": 539.25, "HSE06": 539.22, "PBEsol": 539.24}, "shifts": [{"from": "free MeOH's O bonded to H and C", "eV": {"r²SCAN": 0.14, "HSE06": 0.12, "PBEsol": 0.06}, "initial-state_part_in_r²SCAN_eV": 2.97, "final-state_part_in_r²SCAN_eV": -2.83}], "in_r²SCAN": {"bader_charge_without_and_with_the_hole_e": [-1.35, -0.86], "species'_gain_of_bader_electrons_with_the_hole": 0.28, "correction_for_the_hole's_images_already_included_eV": 3.07}}, {"line": "C 1s", "atom": "C2", "which_is": "C in MeOH, bonded to 3 H and O", "atoms_like_it_with_itself": 1, "bond_lengths_ang": {"H": [1.09, 1.09, 1.09], "O": [1.45]}, "height_over_the_clean_face's_outermost_heavy_atom_ang": 2.4, "doubt": "Its energy was slow to settle, probably as electrons drifted into a level that the hole pulls down. So every functional's value may include some or all of that transfer, and a measured line may be split, or lie higher. ", "binding_energy_eV": {"r²SCAN": 292.2, "HSE06": 292.24, "PBEsol": 292.06}, "shifts": [{"from": "the substrate's own line", "eV": {"r²SCAN": 4.39, "HSE06": 4.35, "PBEsol": 3.96}, "initial-state_part_in_r²SCAN_eV": 2.49, "final-state_part_in_r²SCAN_eV": 1.9}, {"from": "free MeOH's C bonded to 3 H and O", "eV": {"r²SCAN": -0.3, "HSE06": -0.28, "PBEsol": -0.42}, "initial-state_part_in_r²SCAN_eV": 1.61, "final-state_part_in_r²SCAN_eV": -1.91}], "in_r²SCAN": {"bader_charge_without_and_with_the_hole_e": [0.36, -0.61], "species'_gain_of_bader_electrons_with_the_hole": 0.23, "correction_for_the_hole's_images_already_included_eV": 3.31}}, {"line": "Si 2p3/2", "atom": "Si3", "which_is": "surface Si bonded to 3 C, and to O of the species", "atoms_like_it_with_itself": 1, "bond_lengths_ang": {"C": [1.8, 1.8, 1.88], "species O": [1.81]}, "height_over_the_clean_face's_outermost_heavy_atom_ang": -0.1, "binding_energy_eV": {"r²SCAN": 105.74, "HSE06": 105.78, "PBEsol": 105.74}, "shifts": [{"from": "the substrate's own line", "eV": {"r²SCAN": 0.21, "HSE06": 0.22, "PBEsol": 0.17}, "initial-state_part_in_r²SCAN_eV": -0.04, "final-state_part_in_r²SCAN_eV": 0.25}], "in_r²SCAN": {"bader_charge_without_and_with_the_hole_e": [2.84, 2.11], "correction_for_the_hole's_images_already_included_eV": 2.81}}], "agreement_of_the_functionals": {"shifts_whose_sign_they_agree_on": 3, "shifts_whose_sign_they_disagree_on": 0, "other_shifts_within_0.1_eV_of_zero_in_one_or_more": 1, "their_mean_span": "0.18 eV, or 14% of the shifts' mean size"}, "clean_face's_top_atoms'_binding_energies_in_r²SCAN_eV": ["C bonded to 3 Si, 0.0 Å deep: 287.25", "Si bonded to 3 C, 0.3 Å deep: 105.29", "Si bonded to 4 C, 1.5 Å deep: 105.42", "C bonded to 4 Si, 1.5 Å deep: 287.97"], "structure": {"about": "In Å, with z along the outward normal. The atoms with lines are numbered, and the rest of the species and the slab's nearest atoms follow.", "cell_ang": [[10.652, 0.0, 0.0], [0.0, 10.068, 0.0], [0.0, 0.0, 23.0]], "atoms": ["O1 0.00 0.00 0.00", "C2 0.61 -0.63 1.16", "Si3 -0.82 -0.85 -1.38", "H 0.49 0.05 2.00", "H 0.06 -1.56 1.33", "H 1.65 -0.82 0.94", "H 0.45 0.88 -0.29", "C -2.49 -0.18 -1.29", "C -0.71 -2.64 -1.29", "C 1.07 2.32 -1.30", "C 0.18 -0.19 -2.82", "C 2.86 -0.16 -1.27", "Si 2.69 1.57 -1.52", "Si 0.16 1.68 -2.82", "Si -3.36 -0.82 -2.77", "Si -2.28 -3.44 -1.49", "Si -0.71 -0.84 -4.36", "Si 0.17 -3.32 -2.75", "Si -2.68 1.55 -1.50", "Si 1.95 -0.82 -2.77", "C -3.37 -2.71 -2.80", "C -2.49 -0.21 -4.36", "Si 1.24 4.08 -1.53", "C -0.69 -2.73 -4.36", "C -1.59 2.32 -2.80"]}, "run_times": ["the ground state of a slab in VASP, in PBEsol and then r²SCAN, with its answer to a field (118 atoms): 804 s on 16 vCPUs (Intel Xeon).", "the ground state of a slab in VASP, in PBEsol and then r²SCAN and then HSE06 (118 atoms): 1,161 s on 16 vCPUs (Intel Xeon).", "a core hole of a slab in VASP, in PBEsol and then r²SCAN, 3 runs (118 atoms): 259 to 409 s each on 16 vCPUs (AMD EPYC, Intel Xeon).", "a core hole of a slab in VASP, in PBEsol and then r²SCAN and then HSE06, 3 runs (118 atoms): 482 to 727 s each on 16 vCPUs (AMD EPYC, Intel Xeon)."]}